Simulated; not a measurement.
{"formula": "La6SiSb2Te3", "space_group": "C2/m", "property": "orbital make-up of the electronic states", "method": {"name": "r²SCAN+rVV10, with Löwdin's projections of the states", "program": "our DFT code", "known_error": "In our tests on 61 crystals, our DFT code and VASP agreed within 0.05 eV on a centre and 1 point on a share nine times in ten, but another choice of orbitals often changes a share by 10 to 60% of itself, and typically moves a centre by 0.1 eV, or by 0.3 for an early metal's d and 0.7 for a metal's p."}, "notes": ["Our DFT code projects the states on free atoms' orbitals, made orthogonal by Löwdin's method, and our own script averages over energy, so counts and shares are approximate.", "A shell's centre is the mean energy of the middle 80% of its filled states, over all its element's atoms, and its marks are the means around their 10% and 90% points. Its count includes its share of the bonds, so a formally empty shell has one too.", "Densities of states are of both spins, and are converged to about 5%, except beside narrow peaks and in dips. Those at the Fermi level are averaged over about 0.1 eV, so beside a steep edge they take in its tail.", "The rest of the states lies in shells that aren't named, such as most elements' outer s, or in no orbital, as between the atoms. Most metals' empty p shells aren't projected on, so their neighbours' counts and shares take in part of that weight.", "The d shell of La is wide enough to take in part of the neighbours' states, so its weight in the filled states and at the Fermi level can be too high.", "The f shell of La is empty in the free atom, so its count is mixed in from other states, and its weight in the filled states and at the Fermi level depends much on the projection.", "These states are calculated without spin–orbit coupling, which would split Sb 5p and Te 5p."], "structure": {"cell": {"a": 19.926, "b": 4.551, "c": 9.17, "beta": 103.49}, "sites": [["La", "4i", 0.1573, 0, 0.0829], ["La", "4i", 0.1677, 0, 0.579], ["La", "4i", 0.4996, 0, 0.7715], ["Si", "2a", 0, 0, 0], ["Sb", "4i", 0.3335, 0, 0.6661], ["Te", "2c", 0, 0, 0.5], ["Te", "4i", 0.3305, 0, 0.1656]], "relaxed_in": "r²SCAN+rVV10", "starting_structure": "a calculated one from the Alexandria database"}, "values": {"filled_shells": {"La 5d": {"electrons_per_atom": 2.0, "centre_eV": null, "lower_mark_eV": null, "upper_mark_eV": -0.6}, "La 4f": {"electrons_per_atom": 0.2, "centre_eV": -1.99, "lower_mark_eV": -4.6, "upper_mark_eV": -0.4}, "Si 3p": {"electrons_per_atom": 3.1, "centre_eV": -1.36, "lower_mark_eV": -2.1, "upper_mark_eV": -1.1}, "Sb 5s": {"electrons_per_atom": 1.5, "centre_eV": -9.18, "lower_mark_eV": -9.3, "upper_mark_eV": -9.0}, "Sb 5p": {"electrons_per_atom": 3.7, "centre_eV": -2.31, "lower_mark_eV": -3.3, "upper_mark_eV": -1.8}, "Te 5s": {"electrons_per_atom": 1.6, "centre_eV": -11.89, "lower_mark_eV": -12.0, "upper_mark_eV": -11.7}, "Te 5p": {"electrons_per_atom": 4.5, "centre_eV": -3.64, "lower_mark_eV": -4.3, "upper_mark_eV": -2.6}}, "states_at_the_fermi_level_per_eV_per_atom": 0.39, "mean_states_per_eV_per_atom_in_ranges_from_the_fermi_level": {"−1.5 to 0 eV": 0.39, "−0.3 to 0 eV": 0.31, "0 to 0.3 eV": 0.42, "0 to 1.5 eV": 0.96}, "shares_at_the_fermi_level_percent": {"La 5d": 76, "La 4f": 10, "Te 5p": 4, "Sb 5p": 3, "Si 3p": 2, "the rest": 4}, "states_at_the_fermi_level_per_eV_per_atom_of_its_element": {"La 5d": 0.59, "La 4f": 0.082, "Si 3p": 0.098, "Sb 5s": 0.002, "Sb 5p": 0.079, "Te 5s": 0.002, "Te 5p": 0.061}}, "ground_state": {"method": "r²SCAN+rVV10", "program": "our DFT code", "energy_above_hull_meV_per_atom": 7, "magnetic_order": "none"}, "notes_on_the_results": {"notes": ["Part of La 5d lies far down, among the s bands, which pull its lower mark down to −7.4 eV, and can pull its centre too, which comes out at −2.67 eV, so neither is given as a value.", "Energies are from the Fermi level, and states are counted down to −12 eV, or −17 for La 5d, Si 3p, Sb 5s, Sb 5p, Te 5s and Te 5p. A shell may have gaps between its marks, so its centre is a mean and needn't be a level. Weight in a distant band can pull a mark far out, and the centre too.", "Within 1.5 eV of the Fermi level the density of states, per eV and atom and averaged over about 0.1 eV, is highest (3.91) at the upper end of that range. Within 1.5 eV of the Fermi level it is lowest (0.052) at −0.85 eV."]}, "run_times": {"this_property": ["Our DFT code, r²SCAN+rVV10 single point with density of states (12 atoms, 256 k-points, 1,800-point k-mesh for the density of states): 2.8 min on 16 vCPUs (AMD EPYC)."]}}